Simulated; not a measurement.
{"formula": "MnAg5Au6", "space_group": "Immm", "property": "magnetic ground state among collinear orders", "method": {"name": "r²SCAN", "program": "dft", "known_error": "On metals of V to Ni other than oxides and halides in our tests, it told rightly whether a magnet has a net moment or is an antiferromagnet in 82 of 96, made strong magnets' net moments 14% too large on average, and gave moments to 13 of 22 that have no magnetic order. Its competing phases and elements may have used any of our builds. Put on one zero, their energies agreed within 0.13 meV per atom in nine of ten, but about one magnetic run in fifty ended in another state."}, "notes": ["The moments are spins alone, and a site's is that within a sphere whose radius is about 0.4 of its atom's shortest bond.", "A label such as Au1 counts that element's sites, in the structure's order.", "The values with spin–orbit coupling rest on a further run, with no atom moved and the spins started along c. All the others leave it out.", "Plain r²SCAN's moments in the antiferromagnetic metals that we tested were about right where the measured ones are large, but 1 to 2 μB too high where those are about 2 μB or less. Plain r²SCAN also gives moments, small or large, to many metals that have no magnetic order."], "caution": "Some of these results are doubtful; see the notes after them.", "structure": {"cell": {"a": 4.123, "b": 8.151, "c": 12.309}, "sites": [["Mn", "2a", 0, 0, 0], ["Ag", "2d", 0.5, 0, 0.5], ["Ag", "4i", 0, 0, 0.3369], ["Ag", "4j", 0.5, 0, 0.1708], ["Au", "4h", 0, 0.2615, 0.5], ["Au", "8l", 0, 0.2446, 0.1646]], "relaxed_in": "r²SCAN", "starting_structure": "a calculated one from the Alexandria database"}, "values": {"magnetic_order": "antiferromagnetic", "kind_of_order_is_decided_in_this_method": true, "net_moment_μB_per_formula_unit": 0.0, "site_moments_μB": {"Mn": [4.34, -4.34], "Au1": [0.03, -0.03]}, "with_spin_orbit": {"sizes_of_spin_moments_μB": {"Mn": 4.33}}, "without_it_on_the_same_k_points": {"sizes_of_spin_moments_μB": {"Mn": 4.34}}, "list_of_orders": [{"order": "the ground state's order (spins opposed in none of the Mn–Mn pairs at 4.12 Å and half at 7.68 Å)", "energy_meV_per_magnetic_atom": -4.4}, {"order": "parallel spins", "energy_meV_per_magnetic_atom": 0}, {"order": "spins opposed in all of the Mn–Mn pairs at 4.12 Å and half at 7.68 Å", "energy_meV_per_magnetic_atom": 10.9}, {"order": "spins opposed in none of the Mn–Mn pairs at 4.12 Å and all at 7.68 Å", "energy_meV_per_magnetic_atom": 21}]}, "ground_state": {"method": "r²SCAN", "program": "dft", "energy_above_hull_meV_per_atom": 16}, "notes_on_the_results": {"notes": ["By their coarse meshes of k-points, the list's energies can be several meV off.", "Spins are parallel out to 4.12 Å, and opposed in half of the Mn–Mn pairs at 7.66 Å and in all at 8.15 Å. The spins form alternating (011) layers, 6.8 Å apart.", "This is the lowest state found from five collinear starts. The list's distances and energies, per Mn, are from rougher runs with fewer k-points, on the structure relaxed from parallel spins. With the two compared states relaxed and with the full k-points, this state lies 5.4 meV per Mn below parallel spins. The list leaves out further states, from +21 up.", "By our own fit to the orders' energies, the couplings compete. So a non-collinear order, which this search leaves out, may be lower."]}}